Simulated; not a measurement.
{"material": "monolayer GeS on ZrSiSe", "family": "contacts to monolayer semiconductors", "design": {"channel": "GeS", "contact": "ZrSiSe", "face": null}, "system": "monolayer GeS on ZrSiSe", "channel": "GeS", "contact": "ZrSiSe", "contact_structure": "ZrSiS type", "contact_face": "(001)", "method": "One unstrained sheet on a slab of the contact, relaxed in r²SCAN+rVV10 by our DFT code, with 0.1 eV of Gaussian smearing, from a structure that the learned potential PET-MAD had chosen and relaxed. The free sheet's HSE06 band edges, with spin–orbit shifts from r²SCAN in VASP, are placed by the electrostatic potential at the sheet's innermost atoms. The values are the cells' weighted mean.", "check_against_measurements": {"summary": "Against published spectra of 18 monolayers on clean conductors (such as those of Bruix et al.), hole barriers were 0.20 eV off (root mean square, and 0.64 at worst), and the change from one channel to another 0.13 eV off, while three monolayer transistors' electron barriers (Xing et al. and Liu et al.) were 0.16 to 0.63 eV under the calculated ones. The change from one contact to another is much less sure: in those spectra it was 0.23 eV off, no better than predicting no change (0.20), and in devices, mostly of thicker flakes that were calculated as one sheet, it was 0.34 eV off against 0.42, a gain that rests on one laboratory's series, with only 5 of 14 large calculated changes measured at half their size or more. One more measured contact gave no result, as its relaxation didn't settle. A later comparison, with one spectrum each of MoSSe, WSSe, PtTe₂, phosphorene, arsenene and PbI₂ (such as that of Sakano et al.), was worse: their hole barriers were 0.38 eV off (0.73 for phosphorene), and a change of channel 0.41 eV, against 0.73 for predicting none. Beyond those, only the dichalcogenides of Mo and W, PtSe₂, InSe and GaSe were compared. The other properties, the metallic compounds and most of the other contacts weren't.", "properties": {"electron barrier": {"bar": "missed, with an error of 0.23 eV in a change of contact in spectra, against 0.20 for predicting no change, though it met the bar in devices and, over all the spectra, for a change of channel", "least_change_taken_as_resolved": "0.45 eV"}, "hole barrier": {"bar": "missed, with an error of 0.23 eV in a change of contact in spectra, against 0.20 for predicting no change, though it met the bar in devices and, over all the spectra, for a change of channel", "least_change_taken_as_resolved": "0.45 eV"}}, "failed": {"a barrier's change between two contacts, against spectra": "an error in a change of 0.23 eV, against a bar of 0.40 and 0.20 for predicting no change, though it beat that against devices"}}, "limits": "This is an ideal, clean and static contact to an undoped sheet, unlike a metal that is evaporated straight onto one. The free sheet's edges are moved rigidly, which leaves out the contact's screening of the gap and the mixing of their states. Barriers read from transistors can be far lower. Only pure Fe, Co and Ni have spin, and no charge density wave is looked for, though a contact's free top layer can relax into one. The sheet can shift one thin slab's work function by up to about 0.3 eV.", "definitions": "The electron barrier is the sheet's conduction edge less the Fermi level, and the hole barrier the Fermi level less its valence edge. The spacing is between the two facing planes of atoms. The work of separation parts the two without letting either relax.", "free_sheet": {"structure": "puckered", "lattice_A": [3.532, 4.607], "ionisation_energy_eV": 5.555, "electron_affinity_eV": 3.155}, "values": {"electron_barrier_eV": 1.573, "hole_barrier_eV": 0.826, "work_function_of_slab_underside_eV": 4.877, "vacuum_level_change_on_adding_sheet_eV": -0.114, "rigid_work_of_separation_J_per_m2": 0.319, "spacing_between_outer_planes_A": 3.163}, "cells": [{"contact_thickness": "2 layers", "contact_strains": [0.0199, -0.0224], "area_A2": 65.09, "weight": 1, "values": {"electron_barrier_eV": 1.573, "hole_barrier_eV": 0.826, "work_function_of_slab_underside_eV": 4.877, "vacuum_level_change_on_adding_sheet_eV": -0.114, "rigid_work_of_separation_J_per_m2": 0.319, "spacing_between_outer_planes_A": 3.163}, "largest_force_eV_per_A": 0.031, "structure_from_learned_potential": {"cell_A": [[3.532, 0.0, 0.0], [0.0, 18.427, 0.0], [0.0, 0.0, 35.123]], "symbols": ["Ge", "Ge", "S", "S", "Ge", "Ge", "S", "S", "Ge", "Ge", "S", "S", "Ge", "Ge", "S", "S", "Se", "Se", "Se", "Se", "Se", "Zr", "Zr", "Zr", "Zr", "Zr", "Si", "Si", "Si", "Si", "Si", "Si", "Si", "Si", "Si", "Si", "Zr", "Zr", "Zr", "Zr", "Zr", "Se", "Se", "Se", "Se", "Se", "Se", "Se", "Se", "Se", "Se", "Zr", "Zr", "Zr", "Zr", "Zr", "Si", "Si", "Si", "Si", "Si", "Si", "Si", "Si", "Si", "Si", "Zr", "Zr", "Zr", "Zr", "Zr", "Se", "Se", "Se", "Se", "Se"], "positions_A": [[1.851, 17.199, 25.461], [3.612, 19.535, 28.066], [1.848, 17.92, 27.752], [3.612, 20.216, 25.759], [1.846, 21.839, 25.47], [3.612, 24.114, 28.116], [1.847, 22.504, 27.792], [3.614, 24.781, 25.802], [1.849, 26.39, 25.465], [3.615, 28.697, 28.123], [1.85, 27.092, 27.778], [3.618, 29.368, 25.815], [1.853, 30.966, 25.435], [3.615, 33.307, 28.088], [1.85, 31.704, 27.727], [3.616, 34.015, 25.799], [-0.001, 14.746, 22.166], [-0.001, 11.065, 22.162], [0.002, 7.377, 22.167], [0.004, 3.683, 22.174], [0.003, -0.002, 22.172], [1.766, 12.908, 21.042], [1.768, 9.221, 21.044], [1.77, 5.529, 21.048], [1.77, 1.842, 21.047], [1.768, 16.588, 21.04], [-0.001, 12.904, 18.884], [-0.0, 9.218, 18.886], [0.001, 5.532, 18.889], [0.001, 1.846, 18.887], [-0.0, 16.589, 18.883], [1.766, 14.747, 18.9], [1.766, 11.062, 18.902], [1.767, 7.374, 18.904], [1.768, 3.689, 18.905], [1.767, 0.005, 18.901], [0.0, 14.742, 16.734], [0.0, 11.056, 16.734], [0.0, 7.371, 16.734], [0.0, 3.685, 16.734], [0.0, 0.0, 16.734], [1.766, 12.899, 15.692], [1.766, 9.213, 15.692], [1.766, 5.528, 15.692], [1.766, 1.843, 15.692], [1.766, 16.584, 15.692], [0.0, 14.742, 13.494], [0.0, 11.056, 13.494], [0.0, 7.371, 13.494], [0.0, 3.685, 13.494], [0.0, 0.0, 13.494], [1.766, 12.899, 12.454], [1.766, 9.213, 12.454], [1.766, 5.528, 12.454], [1.766, 1.843, 12.454], [1.766, 16.584, 12.454], [0.0, 12.899, 10.29], [0.0, 9.213, 10.29], [0.0, 5.528, 10.29], [0.0, 1.843, 10.29], [0.0, 16.584, 10.29], [1.766, 14.742, 10.29], [1.766, 11.056, 10.29], [1.766, 7.371, 10.29], [1.766, 3.685, 10.29], [1.766, 0.0, 10.29], [0.0, 14.742, 8.137], [0.0, 11.056, 8.137], [0.0, 7.371, 8.137], [0.0, 3.685, 8.137], [0.0, 0.0, 8.137], [1.766, 12.899, 7.0], [1.766, 9.213, 7.0], [1.766, 5.528, 7.0], [1.766, 1.843, 7.0], [1.766, 16.584, 7.0]]}, "structure_after_dft": {"cell_A": [[3.532, 0.0, 0.0], [0.0, 18.427, 0.0], [0.0, 0.0, 35.123]], "symbols": ["Ge", "Ge", "S", "S", "Ge", "Ge", "S", "S", "Ge", "Ge", "S", "S", "Ge", "Ge", "S", "S", "Se", "Se", "Se", "Se", "Se", "Zr", "Zr", "Zr", "Zr", "Zr", "Si", "Si", "Si", "Si", "Si", "Si", "Si", "Si", "Si", "Si", "Zr", "Zr", "Zr", "Zr", "Zr", "Se", "Se", "Se", "Se", "Se", "Se", "Se", "Se", "Se", "Se", "Zr", "Zr", "Zr", "Zr", "Zr", "Si", "Si", "Si", "Si", "Si", "Si", "Si", "Si", "Si", "Si", "Zr", "Zr", "Zr", "Zr", "Zr", "Se", "Se", "Se", "Se", "Se"], "positions_A": [[1.832, 17.147, 25.268], [3.602, 19.508, 27.841], [1.835, 17.897, 27.55], [3.601, 20.22, 25.548], [1.834, 21.859, 25.314], [3.601, 24.12, 27.928], [1.835, 22.507, 27.642], [3.598, 24.813, 25.615], [1.832, 26.43, 25.318], [3.602, 28.708, 27.959], [1.835, 27.105, 27.639], [3.602, 29.373, 25.645], [1.835, 30.964, 25.277], [3.602, 33.292, 27.91], [1.836, 31.693, 27.574], [3.599, 33.972, 25.614], [0.002, 14.749, 22.134], [0.001, 11.053, 22.13], [0.003, 7.362, 22.122], [0.005, 3.681, 22.135], [0.004, 0.005, 22.135], [1.767, 12.904, 21.02], [1.767, 9.213, 21.012], [1.769, 5.522, 21.004], [1.769, 1.837, 21.008], [1.768, 16.587, 21.012], [0.001, 12.899, 18.863], [0.001, 9.213, 18.859], [0.002, 5.526, 18.855], [0.002, 1.841, 18.857], [0.001, 16.583, 18.858], [1.767, 14.741, 18.882], [1.767, 11.058, 18.883], [1.767, 7.37, 18.879], [1.768, 3.682, 18.879], [1.767, -0.002, 18.879], [0.0, 14.742, 16.708], [0.0, 11.056, 16.708], [0.0, 7.371, 16.708], [0.0, 3.685, 16.708], [0.0, 0.0, 16.708], [1.766, 12.899, 15.692], [1.766, 9.213, 15.692], [1.766, 5.528, 15.692], [1.766, 1.843, 15.692], [1.766, 16.584, 15.692], [0.0, 14.742, 13.589], [0.0, 11.056, 13.589], [0.0, 7.371, 13.589], [0.0, 3.685, 13.589], [0.0, 0.0, 13.589], [1.766, 12.899, 12.574], [1.766, 9.213, 12.574], [1.766, 5.528, 12.574], [1.766, 1.843, 12.574], [1.766, 16.584, 12.574], [0.0, 12.899, 10.412], [0.0, 9.213, 10.412], [0.0, 5.528, 10.412], [0.0, 1.843, 10.412], [0.0, 16.584, 10.412], [1.766, 14.742, 10.412], [1.766, 11.056, 10.412], [1.766, 7.371, 10.412], [1.766, 3.685, 10.412], [1.766, 0.0, 10.412], [0.0, 14.742, 8.27], [0.0, 11.056, 8.27], [0.0, 7.371, 8.27], [0.0, 3.685, 8.27], [0.0, 0.0, 8.27], [1.766, 12.899, 7.148], [1.766, 9.213, 7.148], [1.766, 5.528, 7.148], [1.766, 1.843, 7.148], [1.766, 16.584, 7.148]]}}], "run_times": ["starting structure from the learned potential PET-MAD (76 atoms): 61 s on 16 vCPUs (AMD EPYC).", "r²SCAN+rVV10 relaxation in our DFT code (76 atoms): 667 s on 16 vCPUs (Intel Xeon).", "r²SCAN+rVV10 single point in our DFT code (76 atoms): 147 s on 60 vCPUs (AMD EPYC).", "r²SCAN+rVV10 single points on the whole and its two parts in our DFT code (76 atoms): 274 s on 16 vCPUs (Intel Xeon)."]}